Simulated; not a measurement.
{"property": "migration barrier of a dopant or an impurity", "host": "ZrO2", "host_structure": "tetragonal", "guest": "Cl", "defect": "interstitial Cl", "charge": -1, "unpaired_electrons": 0, "choice_of_charge": "A rough first look in r²SCAN tried the charges +1 and −1. This one was taken as the lowest of those over part of the gap. It needn't be the stable one at a given Fermi level.", "definition": "The highest point of the lowest path that was found on which the guest can travel without end in at least one direction, counted from the defect's lowest form (a form is a relaxed local minimum), at a fixed charge and spin. As for diffusion in equilibrium, the path needn't pass through that form, though a guest that starts there has to get out of it first. The guest may take a host atom's site while that atom stays beside it (within 3.3 Å for the lowest form, unless the path has a lower one, and about 4.7 Å on the way, or 0.3 Å more in the larger cell). It leaves out the energy to form the defect, and any trapping at others.", "method": "Plane-wave PAW DFT in our DFT code, on the host's r²SCAN lattice, with the supercell fixed and all atoms free. Forms were relaxed from many starts and joined by climbing-image elastic bands, in r²SCAN at 420 eV, in 96 sites with one mean-value k-point. The search then went on from its low forms and hops in 216 sites with the Γ point. In all it took 248 relaxations and 153 bands in r²SCAN. r²SCAN's barrier is from single points on the deciding structures, at 520 eV with one mean-value k-point. HSE06's adds to each of those the change from r²SCAN to HSE06 in the 216-site cell, where both relaxed the forms and the bands. That change is first tried in 96 sites, but this defect distorts too much of so small a cell. HSE06 had no search of its own. The barrier has no spin polarisation. Single points at 420 eV, with the searches' k-points, then tested the lowest form and the highest saddle against r²SCAN's triplet and, if that lay under 2.5 eV above, against a start with opposite spins. Warnings about magnetism can come from those. A charged cell has a uniform background, and no correction, which would nearly cancel in a barrier. There is no zero-point, thermal, spin–orbit or added dispersion term.", "known_errors": "Against measured barriers of interstitials, r²SCAN missed 13 in covalent semiconductors, mostly silicon, by 0.11 eV on average (at worst 0.75 too low); 5 of H, Li and He in TiO₂, SnO₂ and In₂O₃ by 0.42 eV on average (at worst 1.15 too low); and 10 loosely measured ones, most in nitrides, by 0.43 eV on average (at worst 1.15 too low). HSE06 did about as well. None was of a halogen or in HfO₂, ZrO₂ or Al₂O₃, and a measured barrier can include trapping or be along a harder direction. The search can miss a lower form or path. A second one, with other random starts and twice the effort, moved 3 of 97 barriers by over 0.1 eV. VASP, on the same structures, came within 0.02 eV of 18 r²SCAN barriers of closed-shell defects in hosts with a gap, on average, and 0.11 at worst.", "doubts": ["Some of these results are doubtful; see the notes after them."], "migration_barrier_eV": {"r2SCAN": 0.95, "HSE06": 1.04}, "r2SCAN_barrier_is_for_travel": "within the (0 0 1) plane, to within about 0.05 eV", "directions": {"about": "These are r²SCAN's as relaxed, and those by extent count from form A. Directions and planes are in the conventional cell, and stand for their equivalents, which together may span more dimensions than one path does. All but the lowest had a lighter search, and so are upper bounds.", "r2SCAN_barriers_by_extent_of_travel_eV": {"along [0 1 0]": 0.96, "within the (0 0 1) plane": 0.98, "in all three dimensions": 1.58}}, "path": {"about": "Structures and energies here are r²SCAN's as relaxed, before the final single points, and energies count from form A. A letter stands for all of a form's copies by symmetry, and a hop may be taken either way. Up to five of the lowest forms are listed, with those on the path. Other atoms than those named may lie well off their sites.", "forms": {"A": {"r2SCAN_energy_eV": 0.0, "is": "Cl 0.4 Å from a site of O, with a displaced O atom 4.2 Å from it. Nearest to the guest are 3 Zr at 2.43 to 2.62 Å, 7 O at 2.60 to 2.99 Å and 1 Zr at 2.87 Å."}, "B": {"r2SCAN_energy_eV": 0.2, "is": "Cl 0.8 Å from a site of O, with a displaced O atom 2.9 Å from it. Nearest to the guest are 3 Zr at 2.45 to 2.65 Å, 2 O at 2.67 Å and at least 7 O at 2.87 to 3.05 Å."}, "C": {"r2SCAN_energy_eV": 0.36, "is": "Cl 0.3 Å from a site of O, with a displaced O atom 4.1 Å from it. Nearest to the guest are 4 Zr at 2.44 to 2.73 Å and 7 O at 2.65 to 2.84 Å."}, "D": {"r2SCAN_energy_eV": 0.75, "is": "Cl between the sites. Nearest to the guest are 7 O at 2.45 to 2.72 Å, 3 Zr at 2.46 to 2.52 Å, 2 Zr at 2.85 to 2.86 Å and 1 O at 2.96 Å."}, "E": {"r2SCAN_energy_eV": 0.89, "is": "Cl 1.0 Å from a site of O, with a displaced O atom 2.6 Å from it. Nearest to the guest are 3 Zr at 2.45 to 2.49 Å and 8 O at 2.51 to 2.94 Å."}, "F": {"r2SCAN_energy_eV": 0.94, "is": "Cl 0.6 Å from a site of O, with a displaced O atom 2.6 Å from it. Nearest to the guest are 3 Zr at 2.42 to 2.51 Å, 7 O at 2.53 to 2.88 Å and 1 Zr at 2.93 Å."}, "G": {"r2SCAN_energy_eV": 1.2, "is": "Cl 0.4 Å from a site of O, with a displaced O atom 2.7 Å from it. Nearest to the guest are 3 Zr at 2.45 to 2.49 Å, 9 O at 2.64 to 2.99 Å and 1 Zr at 2.76 Å."}}, "hops": [{"hop": 1, "between": ["A", "B"], "largest_moves": "O by 1.7 Å, O by 1.5 Å and Cl by 0.8 Å", "r2SCAN_energies_along_it_eV": [0.0, 0.1, 0.4, 0.44, 0.57, 0.67, 0.36, 0.25, 0.2]}, {"hop": 2, "between": ["A", "A"], "largest_moves": "O by 1.8 Å, O by 1.8 Å and Cl by 0.5 Å", "r2SCAN_energies_along_it_eV": [0.0, 0.13, 0.19, 0.17, 0.19, 0.09, 0.0]}, {"hop": 3, "between": ["A", "C"], "largest_moves": "O by 1.0 Å, O by 0.9 Å, O by 0.9 Å and O by 0.9 Å", "r2SCAN_energies_along_it_eV": [0.0, 0.02, 0.21, 0.41, 0.45, 0.47, 0.41, 0.36]}, {"hop": 4, "between": ["D", "C"], "largest_moves": "O by 1.8 Å, O by 1.5 Å and Cl by 1.3 Å", "r2SCAN_energies_along_it_eV": [0.75, 0.9, 0.95, 0.79, 0.78, 0.72, 0.59, 0.43, 0.36]}, {"hop": 5, "between": ["D", "D"], "largest_moves": "O by 1.1 Å, O by 1.1 Å and Cl by 0.8 Å", "r2SCAN_energies_along_it_eV": [0.75, 0.86, 0.96, 0.85, 0.75], "is_the_highest": true}], "a_sequence_of_hops_that_repeats": [1, 2, 3, 4, 5, 4, 3, 1], "at_the_highest_saddle": "Nearest to the guest are 8 O at 2.48 to 2.66 Å, 5 Zr at 2.57 to 2.61 Å and 1 Zr at 3.05 Å."}, "r2SCAN_as_relaxed_by_sites_in_the_supercell_eV": {"96": 1.5, "216": 0.96, "96, for the larger cell's form and saddle": 0.76}, "structures": {"about": "The cells are the host's r²SCAN ones. The atoms are those within 4.5 Å of the guest, in Å from it, as r²SCAN relaxed them. The saddle needn't lie beside the lowest form.", "space_group": "P4_2/nmc (137)", "conventional_cell_ang": [[3.601, 0.0, 0.0], [0.0, 3.601, 0.0], [0.0, 0.0, 5.227]], "supercell_ang": [[10.803, 0.0, 10.454], [0.0, 10.803, 10.454], [-10.803, 0.0, 10.454]], "lowest_form": ["Cl 0.00 0.00 0.00", "Zr 0.37 -2.15 -1.09", "Zr 0.33 2.38 -0.72", "O -1.56 1.90 0.85", "Zr -1.73 0.05 1.97", "O 0.26 -0.54 -2.61", "O 1.79 1.80 0.87", "O -1.79 -1.80 0.97", "O 2.03 -1.75 0.77", "O 0.19 0.04 2.82", "Zr 2.10 0.01 1.95", "O -1.36 1.90 -1.86", "O 1.79 1.58 -1.98", "O -1.59 -2.10 -1.75", "O -3.35 0.10 0.33", "O 2.22 -2.08 -1.88", "O 0.22 -3.65 0.25", "Zr -3.18 1.84 -0.79", "Zr -1.50 -0.02 -3.46", "O 3.76 0.18 0.34", "Zr -3.30 -1.75 -0.65", "O -3.18 0.04 -2.29", "Zr 2.02 -0.02 -3.49", "O -0.15 4.02 0.38", "Zr 3.55 1.88 -0.89", "O -1.63 -1.69 3.51", "O 2.04 3.67 -0.59", "Zr 3.85 -1.65 -0.65", "O -1.64 1.81 3.47", "O 2.03 -1.69 3.42", "Zr -1.60 -3.62 1.86", "O 2.06 1.73 3.46", "O 3.75 -0.01 -2.30", "Zr -1.64 3.69 1.91", "O 0.28 -3.75 -2.43", "Zr 2.01 -3.58 1.80"], "highest_saddle": ["Cl 0.00 0.00 0.00", "O 0.42 -1.82 -1.62", "O -0.42 1.82 -1.62", "O 2.40 0.15 -0.67", "O -2.40 -0.15 -0.67", "O -0.13 2.20 1.27", "O 0.13 -2.20 1.27", "Zr -1.87 1.76 0.11", "Zr 1.87 -1.76 0.11", "Zr 0.00 0.00 -2.60", "Zr 1.79 1.84 0.45", "Zr -1.79 -1.84 0.45", "O 1.77 0.16 1.98", "O -1.77 -0.16 1.98", "Zr 0.00 0.00 3.05", "O 1.86 0.08 -3.40", "O -1.86 -0.08 -3.40", "O 1.72 3.46 -0.81", "O -1.72 -3.46 -0.81", "O 3.54 -1.77 1.31", "O -3.54 1.77 1.31", "O -1.94 3.63 -0.75", "O 1.94 -3.63 -0.75", "O 3.64 1.88 1.29", "O -3.64 -1.88 1.29", "O 3.68 -1.82 -1.36", "O -3.68 1.82 -1.36", "O 0.00 1.84 3.92", "O 0.00 -1.84 3.92", "Zr -0.02 3.62 -2.41", "Zr 0.02 -3.62 -2.41", "Zr 3.67 0.05 -2.34", "Zr -3.67 -0.05 -2.34", "O -0.01 1.70 -4.09", "O 0.01 -1.70 -4.09", "O 1.82 3.63 1.85", "O -1.82 -3.63 1.85"]}, "notes_on_the_results": {"doubts": ["The r²SCAN search in the smaller supercell gave a path whose top lies 0.7 eV above this path's highest saddle in that same cell. The larger one's search is lighter, so a still lower path is likelier than usual.", "With this defect the whole of the smaller supercell can distort from the tetragonal structure, and fall in r²SCAN by 1.8 eV. The barrier is for a host that doesn't, and since the search sets aside any path on which it does, a lower one is likelier than usual."]}, "warnings_in_any_run_including_those_set_aside": {"cutoff_below_recommended": "The cutoff of 420 eV is below the recommended 500 eV.", "changed_orbitals": "An atom's p, d or f electrons moved to other orbitals or atoms between two SCF runs.", "neb_end_point": "The last end point is at least 1.482 eV higher than another geometry on the same side of the energy maximum, so the barrier from this end point is underestimated.", "barrier_in_doubt": "The path is highest at an end point, so it has no barrier, to the accuracy of force_tolerance.", "lost_moment": "An atom or the cell lost its initial magnetic moment."}, "run_times": ["a first look at one charge, with several r²SCAN relaxations side by side, in our DFT code (97 atoms): 309 s on 16 vCPUs (AMD EPYC).", "a stretch of the search, which is many r²SCAN relaxations and elastic bands, in our DFT code, 6 runs (97 to 217 atoms): 2,044 to 7,083 s each on 16 vCPUs (AMD EPYC).", "r²SCAN single point, in our DFT code, 2 runs (97 atoms): 22 to 24 s each on 16 vCPUs (AMD EPYC).", "r²SCAN single point, at the higher cutoff and on the finer mesh, in our DFT code, 4 runs (217 atoms): 59 to 64 s each on 16 vCPUs (AMD EPYC).", "relaxations in r²SCAN and then in HSE06, in our DFT code (97 atoms): 100 s on 16 vCPUs (AMD EPYC).", "elastic bands in r²SCAN and then in HSE06, with their ends' relaxations, in our DFT code, 3 runs (97 atoms): 816 to 1,374 s each on 16 vCPUs (AMD EPYC, Intel Xeon).", "HSE06 single point, in our DFT code (97 atoms): 69 s on 16 vCPUs (AMD EPYC).", "r²SCAN single points that test a closed shell against spin-polarised states, in our DFT code, 3 runs (97 to 217 atoms): 51 to 178 s each on 16 vCPUs (AMD EPYC).", "relaxations in r²SCAN and then in HSE06, in the larger supercell, in our DFT code (217 atoms): 1,350 s on 16 vCPUs (Intel Xeon).", "elastic bands in r²SCAN and then in HSE06, with their ends' relaxations, in the larger supercell, in our DFT code, 3 runs (217 atoms): 1,328 to 10,694 s each on 16 vCPUs (Intel Xeon).", "HSE06 single point, in the larger supercell, in our DFT code (217 atoms): 126 s on 16 vCPUs (Intel Xeon)."]}